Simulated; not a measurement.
{"formula": "Ba3Al2Sn2", "space_group": "Immm", "property": "electron–phonon coupling and superconductivity", "method": {"name": "Harmonic phonons and their coupling to the electrons by linear response in r²SCAN, without spin–orbit coupling, and then the isotropic Eliashberg equations, with an assumed μ* of 0.13, the conventional value (arXiv:cond-mat/9604124), which we take at the phonons' root mean square energy", "program": "dft", "known_error": "In our tests on 39 superconductors it gave 0.3 to 5.5 times the measured transition temperature, and typically 1.3 times, on 20 its λ was typically 1.5 times the value inferred from experiment, and a few metals that hardly superconduct, or don't, got transitions of up to 12 K."}, "notes": ["The mesh of phonons stands for a supercell 14 Å wide. The electrons' smearing of 0.4 eV, with which the phonons were calculated, can hide a weak charge-density wave. For the sums over the Fermi surface, the phonons and their coupling were interpolated onto a much denser mesh.", "A transition temperature of zero means that none was found down to 0.1 K."], "caution": "Some of these results are doubtful; see the notes after them.", "structure": {"cell": {"a": 4.614, "b": 5.286, "c": 20.721}, "sites": [["Ba", "2a", 0, 0, 0], ["Ba", "4j", 0.5, 0, 0.182], ["Al", "4i", 0, 0, 0.4385], ["Sn", "4j", 0.5, 0, 0.3644]], "relaxed_in": "r²SCAN", "starting_structure": "a measured one from the Crystallography Open Database"}, "values": {"electron_phonon_coupling_lambda": 0.3, "lambda_by_the_element_that_moves": {"Ba": 0.11, "Al": 0.13, "Sn": 0.06}, "three_lowest_branches_share_of_lambda_percent": 11, "most_strongly_coupled_share_of_the_zone_that_gives_half_of_lambda_percent": 40, "superconducting_temperature_K": 0.0, "superconducting_temperature_at_other_mu_star_K": {"0.10": 0, "0.16": 0}, "superconducting_temperature_anisotropic_K": 0.0, "sommerfeld_coefficient_with_phonon_enhancement_mJ_per_K2_per_mol_of_formula_units": 7.5, "states_of_both_spins_at_fermi_level_per_eV_per_atom": 0.35, "plasma_energy_eV": 2.0, "root_mean_square_fermi_speed_1e6_m_per_s": 0.39, "coupling_weighted_logarithmic_mean_phonon_energy_meV": 12, "coupling_weighted_root_mean_square_phonon_energy_meV": 15, "lambda_times_mean_square_phonon_energy_meV2": 69, "phonon_energy_below_which_half_of_lambda_lies_meV": 12, "highest_phonon_energy_meV": 46}, "ground_state": {"method": "r²SCAN", "program": "dft", "energy_above_hull_meV_per_atom": 0, "magnetic_order": "none"}, "notes_on_the_results": {"notes": ["With an eighth of the points on the mesh for the Fermi surface, λ comes out within 1%. The full mesh's density of states is within 3% of the converged one. The phonons' own mesh wasn't refined. The phonons were calculated directly at none of the wavevectors that would double the primitive cell, so an instability there could be missed."]}, "run_times": {"this_property": ["r²SCAN single point (7 atoms, 48 k-points): 11 s on 4 vCPUs (AMD EPYC).", "r²SCAN relaxation, 2 runs (7 atoms): 9 s (160 k-points, 4 steps) and 12 s (392 k-points, 3 steps) on 16 vCPUs (AMD EPYC).", "r²SCAN DFPT electron–phonon coupling with its ground state, Boltzmann resistivity and Eliashberg equations (7 atoms, 72 k-points, 9-point q-mesh, 1,944-point fine k- and q-mesh): 60 min on 16 vCPUs (AMD EPYC).", "Together these used 16 vCPU-hours."]}}